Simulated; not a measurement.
{"formula": "C12H8Br2N4Ni", "space_group": "Fdd2", "property": "band gap and magnetic moments under pressure", "method": {"name": "r²SCAN+rVV10, from cells of slightly less and more volume with the shape and atoms relaxed, at 0 K", "program": "dft", "known_error": "In our tests of r²SCAN on nine mostly stiff crystals without moments, the gap's dE/d ln V was on average 1.0 eV from the measured one and its dE/dP 7 meV per GPa, though a soft crystal's error per GPa can be many times that, and those tests say nothing of a magnet's slopes."}, "notes": ["Its molecules, chains or layers are only weakly bound to one another, so the modulus, and any slope per GPa, is rough.", "The remaining notes are on the crystal's structure and ground state.", "Without a U, the gap in r²SCAN+rVV10 of a compound with moments on an open d shell can be several times too narrow.", "r²SCAN+rVV10 can choose the wrong magnetic order, or give one to a crystal that really has none."], "caution": "Some of these results are doubtful; see the notes after them.", "values": {"gap_slope_with_pressure_meV_per_GPa": -93.2, "gap_slope_with_log_volume_eV": 1.3, "least_direct_gap_slope_with_log_volume_eV": 1.85, "log_moment_slope_with_log_volume": 0.01, "hydrostatic_bulk_modulus_GPa": 13.9}, "structure": {"cell": {"a": 26.515, "b": 26.854, "c": 3.687}, "sites": [["Ni", "8a", 0, 0, 0], ["C", "16b", 0.0036, 0.1104, 0.0337], ["C", "16b", 0.0129, 0.3411, 0.6014], ["C", "16b", 0.0239, 0.1972, 0.1347], ["C", "16b", 0.0645, 0.332, 0.6448], ["C", "16b", 0.0777, 0.4192, 0.545], ["C", "16b", 0.0969, 0.3721, 0.6115], ["N", "16b", 0.0281, 0.428, 0.5119], ["N", "16b", 0.055, 0.2271, 0.1656], ["H", "16b", 0.0432, 0.102, 0.999], ["H", "16b", 0.0782, 0.2948, 0.7021], ["H", "16b", 0.1023, 0.4512, 0.5197], ["H", "16b", 0.1129, 0.1167, 0.3921], ["Br", "16b", 0.0627, 0.0232, 0.5086]], "relaxed_in": "r²SCAN+rVV10", "starting_structure": "a measured one from the Crystallography Open Database"}, "ground_state": {"method": "r²SCAN+rVV10", "program": "dft", "energy_above_hull_meV_per_atom": 276, "band_gap_eV": 1.99, "magnetic_order": "ferromagnetic", "kind_of_order_is_decided_in_this_method": false}, "notes_on_the_results": {"notes": ["With 2% less and more volume (steps of 0.02 in ln V), and the shape and atoms relaxed, in the same magnetic order, the pressure changes by +0.30 and −0.26 GPa, which is a bulk modulus of 13.9 GPa. Each 1% of volume changes a by 0.50%, b by 0.11% and c by 0.40%.", "The r²SCAN+rVV10 gap changes by −27 meV when squeezed and by +25 meV when stretched, so dE/d ln V is 1.30 eV and dE/dP is −93.2 meV per GPa.", "The least direct gap changes by −37 meV when squeezed and by +36 meV when stretched, so its dE/d ln V is 1.85 eV and its dE/dP is −132.4 meV per GPa.", "The integral of the spin density's size, which is 0.08 μB per atom, changes by −0.02% when squeezed and by +0.01% when stretched, so d ln m/d ln V is 0.01. The net moment doesn't change.", "Its elastic constants didn't settle whether the structure is mechanically stable, and these results are for it with its symmetry kept.", "The remaining notes are on the crystal's structure and ground state.", "The crystal's relaxation began in space group Cc with 54 atoms in the primitive cell, and ended within 0.03 Å of the higher symmetry of space group Fdd2.", "The magnetic order is undecided, since the lowest states are too close to rank with confidence."]}, "run_times": {"this_property": ["r²SCAN+rVV10 relaxation in a fixed cell, 9 runs (54 atoms, 80 k-points, spin-polarised): from 87 s (1 step) to 4.8 min (9 steps) on 16 vCPUs (AMD EPYC), summing to 27 min.", "r²SCAN+rVV10 single point with band energies, 3 runs (54 atoms, 80 k-points, bands at 31 k-points, spin-polarised): 84 to 86 s each on 16 vCPUs (AMD EPYC), summing to 4.3 min.", "Together these used 8.4 vCPU-hours."]}}